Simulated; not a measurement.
{"material": "amorphous La₆₄Hf₃₀Zr₆ oxide", "nominal_atomic_percent": {"Hf": 11.19, "La": 23.88, "O": 62.69, "Zr": 2.24}, "how_its_cells_were_made": "The learned potential PET-MAD-S 1.6 cooled 6 melts of about 100 atoms (starting temperature 4200 to 4500 K) at 93 to 99 K/ps, with its pressure corrected to DFT's, to 45% of their starting temperature, and then to 300 K in a few ps. VASP, in r²SCAN+rVV10 without spin, then relaxed each glass's atoms and volume at 0 K. Springs kept the hot anions from pairing. So fast a quench leaves more disorder than a real glass has, and the composition may really crystallise or unmix.", "cell": "Number 1 of 6. One cell's values scatter about the glass's.", "atoms_in_the_cell": {"Hf": 11, "La": 24, "O": 62, "Zr": 2}, "structure": {"method": "A learned potential's quench, last relaxed in r²SCAN+rVV10 by our DFT code.", "cubic_cell_side_angstrom": 11.493, "positions_angstrom": {"Hf": [[7.85, 4.85, 9.52], [4.35, 10.37, 8.27], [5.56, 11.34, 2.12], [10.06, 11.35, 9.75], [4.62, 3.92, 6.62], [0.74, 11.13, 3.47], [10.41, 2.73, 7.44], [10.74, 8.38, 5.08], [1.25, 2.46, 5.09], [11.45, 8.68, 1.5], [9.62, 3.33, 4.24]], "La": [[2.96, 2.24, 1.63], [2.45, 7.46, 9.99], [10.81, 2.09, 1.52], [8.06, 5.94, 6.09], [9.99, 7.93, 10.0], [2.26, 2.26, 8.59], [7.17, 1.97, 7.5], [5.4, 1.75, 10.45], [6.71, 2.95, 2.29], [8.93, 6.2, 2.07], [7.76, 9.64, 7.78], [9.06, 0.06, 4.7], [0.88, 10.62, 7.31], [0.69, 5.77, 6.96], [5.39, 6.77, 8.17], [8.56, 10.61, 1.08], [1.81, 11.01, 11.11], [6.54, 9.11, 4.56], [6.65, 8.11, 11.07], [3.68, 8.81, 1.85], [1.22, 5.43, 2.72], [0.1, 4.83, 10.69], [3.08, 7.75, 5.55], [4.39, 0.5, 5.31]], "O": [[1.62, 6.18, 4.79], [9.71, 0.88, 11.43], [7.99, 4.43, 4.13], [10.23, 6.72, 6.08], [1.91, 3.35, 3.45], [11.26, 10.47, 5.16], [0.36, 6.7, 9.21], [0.47, 1.52, 6.83], [10.69, 7.61, 3.21], [6.73, 7.78, 6.6], [10.94, 9.82, 11.29], [8.88, 8.14, 0.78], [4.4, 7.47, 0.01], [8.94, 9.17, 5.41], [0.94, 8.4, 6.32], [3.01, 1.52, 10.66], [3.1, 6.56, 7.62], [9.4, 1.21, 8.39], [7.19, 11.27, 6.19], [5.59, 8.93, 9.09], [10.47, 4.39, 2.72], [11.16, 3.79, 5.67], [2.81, 5.28, 10.79], [0.31, 3.74, 8.56], [3.11, 0.32, 7.43], [4.92, 5.48, 5.29], [1.16, 0.62, 1.7], [4.96, 1.62, 3.04], [6.07, 5.69, 10.32], [9.19, 5.14, 10.99], [4.64, 10.4, 3.68], [2.66, 9.72, 9.17], [4.49, 9.62, 6.46], [2.67, 3.35, 6.3], [1.43, 9.3, 3.0], [6.1, 9.48, 1.31], [1.78, 8.71, 0.46], [2.15, 0.66, 4.57], [4.49, 3.04, 8.42], [6.46, 5.39, 1.71], [5.81, 0.21, 8.63], [9.08, 4.25, 7.93], [0.49, 0.38, 9.39], [8.05, 7.01, 9.0], [8.79, 2.02, 2.94], [1.0, 3.5, 0.8], [7.22, 2.98, 9.72], [10.49, 10.46, 2.51], [6.71, 1.0, 0.89], [7.28, 7.0, 3.8], [9.01, 2.22, 5.9], [7.38, 10.93, 3.2], [3.87, 11.15, 1.03], [4.87, 3.34, 0.67], [8.33, 10.07, 10.14], [10.28, 9.78, 8.34], [11.15, 1.58, 3.94], [11.39, 6.77, 0.75], [3.77, 5.71, 2.19], [4.65, 7.77, 3.75], [6.43, 4.78, 7.52], [5.59, 2.5, 5.78]], "Zr": [[5.5, 6.03, 3.45], [4.56, 5.35, 0.29]]}}, "density": {"method": "The volume that VASP's r²SCAN+rVV10 gave after the learned potential's quench.", "known_error": "It was 4% from the measured density (root mean square) in 45 oxide glasses and dense films.", "g_per_cm3": 7.08}, "thermal_conductivity": {"method": "Calculated by the harmonic theory of Allen and Feldman, in r²SCAN+rVV10 without spin, by our plane-wave PAW DFT code. That relaxed the cell's atoms again at its volume, to 0.003 eV/Å, and found its force constants by perturbation theory, at 500 eV and Γ. They were interpolated to 4×4×4 wavevectors, with the long-ranged forces of the Born charges. A mode's diffusivity sums its couplings to the others by the heat flux, and we gave that sum's delta function a Gaussian's standard deviation of 0.9 meV, which is four spacings of the lower half of the modes. The modes have Bose–Einstein statistics, and the structure is frozen at every temperature. Anharmonicity, the long free paths of sound waves, any electrons' heat and a film's interfaces are left out.", "known_error": "It usually reads low, and it failed its check on films. For about 55 bulk oxide glasses at room temperature, it gave a median 0.8 of the measured value, and 0.65 to 1.1 for eight in ten. About a quarter of those were measured as diffusivities, which we multiplied by our own heat capacities. For 19 oxide and nitride films the median was 0.8 too, but that range was 0.5 to 1.6, and it predicted the changes between one laboratory's films no better than assuming none. In–Zn and In–Ga–Zn oxides read 0.45 to 0.75, and no oxide of Hf or Zr could be checked. Other temperatures are nearly unchecked, and the cold values can be much lower still, as Si₃N₄'s was at 100 K.", "at_300_k_w_per_m_k": 0.752, "along_x_y_and_z_at_300_k_w_per_m_k": [0.757, 0.747, 0.751], "by_temperature_w_per_m_k": {"100 K": 0.428, "150 K": 0.561, "200 K": 0.651, "250 K": 0.711, "300 K": 0.752, "400 K": 0.8, "500 K": 0.826, "600 K": 0.841}}, "dielectric_response": {"method": "Perturbation theory in r²SCAN+rVV10 by our DFT code, on a shifted 2×2×2 mesh, with the ions' part from the harmonic modes at Γ. One soft mode can dominate that part in a cell.", "known_error": "These weren't themselves checked against measurements. In 356 oxide cells both constants were a median 2% above those of a method in VASP, whose static constant erred by about 25% against measured oxides. That one was 1.6 to 1.8 times too high for five of nine films with much La or Zr, and only 0.4 to 0.6 of the four highest measured constants, those of Nb₂O₅, SrTa₂O₆, LaLuO₃ and a bismuth borate.", "electronic_dielectric_constant": 4.29, "static_dielectric_constant": 25.0, "mean_born_charges_e": {"Hf": 4.81, "La": 4.16, "O": -2.62, "Zr": 4.76}}, "run_times": ["r²SCAN+rVV10 relaxation, perturbation theory with a field and Allen–Feldman sums in our DFT code (99 atoms): 717 s on 16 vCPUs (AMD EPYC)."]}